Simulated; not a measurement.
{"what": "Modifying a surface, as before an etch: OH replaced by Cl, on a rearranged form of amorphous SiO₂ with OH", "coverage": "4 exchanges in the cell, which is 2.8 per nm²", "series": "The coverage changes, through 1, 2, 4 and 6 in the cell.", "method": "Plane-wave PAW DFT in our DFT code, with a smooth cutoff centred on 570 eV, a Γ-centred 2×2 mesh, a dipole correction, and Gaussian smearing of 0.02 eV, extrapolated to zero. Slabs and gases were relaxed in r²SCAN+rVV10. RPBE, rev-vdW-DF2 and HSE06 are single points on the r²SCAN+rVV10 structures and lattice, and of those only rev-vdW-DF2 has dispersion. The cell keeps the untreated lattice, so a modified layer can be strained. Energies have no zero-point, thermal or spin–orbit terms, and none is a barrier. Each slab's energy had a search for lower electronic states, spin-polarised ones included (a lighter one in HSE06). Each gas is the lowest of a few shapes, in each functional's own lowest spin, which needn't be the measured ground state.", "starting_surface": "H₁₂O₆₀Si₂₉, over 145.1 Å². The slab was cut from a glass that the learned potential PET-MAD-S 1.6 quenched from the melt, and that r²SCAN+rVV10 relaxed to zero stress. Its lower part is held, and the cut bonds there are capped with H or OH. That potential chose which silanols to condense, and annealed the top, and r²SCAN+rVV10 then chose among several forms. This is one patch of 1.5 nm² of one glass, whose sites differ from each other and from other patches'. It has strained small rings, and hollows about 5 Å deep. All that, and any count in its name, describes the surface as it was first made. A further search with nothing added, on learned potentials and then in DFT, found a rearranged form, which is the start here. Its energy against the first, in eV a cell, is -1.62 in r²SCAN+rVV10, -2.00 in RPBE and -1.62 in rev-vdW-DF2. Back bonds broken: 3 Si–O. New ones: 2 Si–O. Atoms other than H, N, O, S and halogens that lie over 1.2 Å from the first places that they best match: 4 Si (up to 2.2 Å). Its top, from which heights count, lies 0.6 Å above the first form's. A real surface needn't have this form.", "search": "Basin hopping with short anneals, on the learned potentials PET-MAD-XS and PET-MAD-S (1.6), which have no spin, tried 4,431 structures, with the added atoms on the surface, in its bonds and beneath it. From the lowest, 200 more were tried on another learned potential. The lowest from a search that began on the surface as it was first made was a start and a candidate too. The lowest structures with other added elements were also tried here, first on a learned potential. The surface's own atoms could move, but none was added or lost beyond the exchange, which fixes only the net composition. A structure didn't count if a molecule had come off (but for a hydride that hydrogen bonds hold), if two like added atoms had bonded, if one lay among the held atoms, or if it stood over 6 Å above the starting top. DFT calculated 21 of them and relaxed 20, with PET-MAD-S choosing the optimiser's steps. The lowest in this cell needn't be the real surface's form, nor one that it can reach.", "known_errors": "This surface's values haven't been checked against measurements. On elemental metals, r²SCAN+rVV10 overbound 14 measured adatoms by a mean 12% of their bonds (0.41 eV), and RPBE erred by 5%. Against nine measured enthalpies of reactions among main-group gases, the bare electronic energies were off by a mean 2% (0.16 eV) in r²SCAN+rVV10, 8% in RPBE, 5% in rev-vdW-DF2 and 2% in HSE06. Against four of tungsten's fluorides, which also lack spin–orbit coupling, r²SCAN+rVV10 overbound by a mean 7% (0.9 eV). Removal energies haven't been checked against measurements, and aren't etch rates. They can jump by several eV between coverages, with how well the hole heals. Of about 1,600 whose remaining atoms another calculation also reached, a fifth were over 10% lower with the rest in its lowest known form. RPBE's removal energies can be far below the others'. In one test each on Si, TiN and HfO₂, relaxing the slabs in RPBE at its own volume raised them by 1, 5 and 19% (up to 0.65 eV), which closed under a fifth of that difference. A second search, twice as hard and from another seed, ended over 0.05 eV a cell above or below the first in 3 of 78 plain overlayers, and in 33 of 76 rebuilt layers. Those 33 differed by a median 3% of the mean reaction energy (0.04 eV), and four by over 10%. On the same structures and one k-point, VASP differed from our DFT code by a mean 0.7% in both 173 reaction energies (0.01 eV) and 100 removal energies (0.03 eV). Lower structures can still have been missed. A rebuilt layer's shift of levels depends on the structure that its search ended in, which all the methods share. In 76 such layers a second search moved it by a mean 22% (0.24 eV) in r²SCAN+rVV10, and by up to 2 eV, with a change of sign. It moved 78 plain overlayers' shifts by a mean 4%, and seven of those by 0.05 to 0.5 eV.", "lowest_structure_in_r²SCAN+rVV10": "Back bonds broken in the cell, besides those of the atoms that were exchanged: 2. Added atoms that lie beneath a neighbour: 0. Atoms other than H, N, O, S and halogens that lie over 1.2 Å from the starting places that they best match: 3 Si (up to 2.0 Å; 1 lifted by over 1.5 Å, and at most 1.7). New bonds among the surface's own atoms: 1 Si–O. New bonds to the starting surface's terminal groups aren't counted, though those can take part.", "reaction_energies_eV (negative is downhill)": [{"reaction": "OH(surface) + HCl(g) → Cl(surface) + H₂O(g)", "mean_from_the_starting_surface": {"r²SCAN+rVV10": 0.21, "RPBE": 0.16, "rev-vdW-DF2": 0.19, "HSE06": 0.2}, "methods_on_its_sign": "they agree", "mean_from_2_to_4_in_the_cell": {"r²SCAN+rVV10": 0.23, "RPBE": 0.2, "rev-vdW-DF2": 0.2, "HSE06": 0.23}}, {"reaction": "OH(surface) + 1/2 Cl₂(g) → Cl(surface) + 1/2 O₂(g) + 1/2 H₂(g)", "mean_from_the_starting_surface": {"r²SCAN+rVV10": 1.74, "RPBE": 1.62, "rev-vdW-DF2": 1.75, "HSE06": 1.84}, "methods_on_its_sign": "they agree"}], "the_modified_layer": {"about": "All in r²SCAN+rVV10, as means over each group. For the surface's own atoms, two numbers are the values before and after the modification. Bonds are judged by distance. A back bond joins two of the starting surface's atoms, other than H and terminal groups, and counts as broken once it's 25% longer or another atom has gone into it. ICOHP (more negative for a stronger covalent bond, and not a bond energy) and the bond order ICOBI come from our DFT code's own, still provisional projection, and compare only between bonds of the same elements. Bader's charges are left out where their basins are in doubt. Löwdin's depend on the projection, and show only trends.", "added_atoms": [{"atoms": "4 Cl, bonded to 1 Si", "height_over_those_Å": 1.49, "Bader_charge_e": -0.78, "Löwdin_charge_e": -0.21, "Cl–Si": {"length_Å": 2.013, "ICOHP_eV": -8.44, "ICOBI": 0.93}}], "lowest_and_highest_added_atom_over_the_starting_top_Å": [-1.39, 0.71], "mean_distance_to_the_nearest_like_added_atom_Å": {"Cl": 4.73}, "the_surface's_atoms": [{"atoms": "3 Si, bonded to 1 Cl of the added atoms", "rise_Å": -0.05, "Bader_charge_e": [3.35, 3.3], "change_of_Löwdin_charge_e": -0.16, "back_bonds_an_atom": {"before": 3.0, "kept": 3.0}, "kept_back_bonds": {"to": "O", "length_Å": [1.627, 1.623], "ICOHP_eV": [-8.85, -8.71], "ICOBI": [0.744, 0.748]}}, {"atoms": "1 lifted Si, bonded to 1 Cl of the added atoms", "rise_Å": 1.74, "Bader_charge_e": [3.36, 3.29], "change_of_Löwdin_charge_e": -0.16, "back_bonds_an_atom": {"before": 4.0, "kept": 3.0, "broken": 1.0}, "kept_back_bonds": {"to": "O", "length_Å": [1.623, 1.62], "ICOHP_eV": [-9.03, -8.76], "ICOBI": [0.765, 0.764]}}], "broken_back_bonds_in_the_cell": 2}, "levels_eV": {"about": "The edges are the highest filled and lowest empty levels on the mesh, from the vacuum over the top face. The whole slab's are often states of its untreated back, so the upper half's take only levels with a third or more of their weight above about the starting slab's middle, and can jump by 1 eV or more as a level crosses that share. They are a thin slab's, which may be surface states, and aren't the bulk's ionisation energy or electron affinity.", "edges": {"r²SCAN+rVV10": {"before": {"whole_slab": [-8.07, -1.61], "upper_half": [-8.07, -1.61]}, "after": {"whole_slab": [-8.35, -2.3], "upper_half": [-8.35, -2.3]}}, "HSE06": {"before": {"whole_slab": [-9.01, -1.45], "upper_half": [-9.01, -1.45]}, "after": {"whole_slab": [-9.14, -2.1], "upper_half": [-9.14, -2.1]}}}, "rise_of_the_vacuum_level_over_the_held_atoms'_potential": {"r²SCAN+rVV10": 0.77, "RPBE": 0.75, "rev-vdW-DF2": 0.74, "HSE06": 0.76}}, "other_structures": {"others_that_r²SCAN+rVV10_relaxed_to_within_0.01_to_0.2_eV_a_cell": 9, "some_with_other_sites_or_bonds (which needn't be the next lowest)": [{"r²SCAN+rVV10_energy_above_this_one_eV_a_cell": 0.06, "added_atoms": "4 Cl bonded to 1 Si. Broken bonds of the surface's own: 0."}]}, "structure": {"about": "Relaxed in r²SCAN+rVV10, in Cartesian Å, and without its 67 deepest atoms.", "cell": [[12.048, 0.0, 0.0], [-0.184, 12.041, 0.0], [0.0, 0.0, 30.0]], "added": ["Cl 10.25 7.04 13.86", "Cl 10.74 2.25 12.36", "Cl 5.67 3.68 11.93", "Cl 5.08 8.05 11.75"], "others": ["Si 10.54 7.90 12.05", "O 9.63 9.22 11.95", "O 0.08 8.25 11.88", "H 9.92 9.92 11.34", "O 8.13 2.28 10.99", "O 10.14 6.82 10.91", "O 2.41 9.06 10.91", "O 4.42 10.81 10.81", "Si 9.67 2.73 10.73", "Si 6.56 2.49 10.59", "Si 3.98 9.27 10.58", "Si 1.03 8.29 10.58", "O 5.73 1.11 10.46", "O 9.87 4.27 10.34", "O 1.31 6.77 10.07", "O 10.64 11.00 10.05", "H 10.35 11.92 9.96", "Si 9.97 5.77 9.72", "Si 4.74 11.95 9.71", "O 10.26 1.84 9.47", "O 0.23 9.07 9.39", "O 6.59 3.21 9.13", "O 3.51 0.38 9.07", "O 4.25 8.97 9.02", "O 8.55 6.01 8.95", "Si 11.65 10.46 8.88"]}, "run_times": ["r²SCAN+rVV10 relaxation of the starting surface in our DFT code, with other functionals' single points, 2 runs (101 atoms): 621 to 780 s each on 16 vCPUs (AMD EPYC).", "r²SCAN+rVV10 relaxations of a gas in our DFT code, with other functionals' single points, 5 runs (2 to 3 atoms): 29 to 800 s each on 8 vCPUs (AMD EPYC).", "r²SCAN+rVV10 relaxations with the treatment undone, in our DFT code (101 atoms): 707 s on 16 vCPUs (AMD EPYC).", "HSE06 single points in our DFT code, from r²SCAN+rVV10's states, 2 runs (97 to 101 atoms): 490 to 789 s each on 32 vCPUs (AMD EPYC, Intel Xeon).", "basin hopping on the learned potentials PET-MAD-XS and PET-MAD-S (1.6), 2 runs (97 atoms): 1,045 to 1,769 s each on 16 vCPUs (AMD EPYC).", "random changes to structures, with no calculation: 9 s on 4 vCPUs (AMD EPYC).", "relaxations with a learned potential, and not DFT, 2 runs (97 atoms): 1 to 18 s each on one shared H100.", "r²SCAN+rVV10 relaxations of a coverage's candidates in our DFT code, with other functionals' single points (97 atoms): 2,417 s on 16 vCPUs (AMD EPYC).", "a look for atoms to remove, on the learned potential PET-MAD-S (1.6): 2 s on 16 vCPUs (AMD EPYC)."]}